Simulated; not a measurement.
{"material": "amorphous Al₀.₇Sm₀.₃O₁.₅ on SiGe", "family": "amorphous insulators on silicon, germanium and other cubic channels", "design": {"channel": "SiGe", "host": "Al", "guest": "Sm", "share": 0.3, "nitrogen": 0}, "what": "one cell of amorphous Al₀.₇Sm₀.₃O₁.₅", "formula": "Al32Sm14O69", "method": "Quenched from the melt with the learned potential PET-MAD, which also gave the vibrations, and relaxed with its cell in r²SCAN (our DFT code). The gap with vibrations is from one snapshot, so its difference from the gap at rest is noisy. A gap is at Γ. It passes over one filled level for every 20 anions, and up to as many empty ones that are spread over fewer than ten atoms. Our DFT code is version 0.2.0, and VASP is version 6.6.1, in our patched build r10. PET-MAD gives forces in two ways, as the gradient of its energy and by a quicker direct prediction, which needn't agree with it. This cell was quenched with the gradient, and the glasses in the method's own check against measurements with the direct forces. The optical permittivity is from r²SCAN in VASP.", "check_against_measurements": {"summary": "This method failed its check, against internal photoemission from one group on 12 channels and photoemission from seven groups on silicon. Between channels, a change in the insulator's conduction edge over the channel's valence edge was 0.68 eV off (root mean square), where 0.5 was allowed and predicting no change gives 0.70. A change of insulator was 0.69 eV off for electrons, against 0.64, and 0.87 for holes, against 0.92. Without silica, both were about twice as far off as predicting no change. Against internal photoemission, the conduction edges of insulators other than silica lay 0.5 eV too low on silicon, on average, and 0.5 eV too high on germanium. Barriers for holes were 0.7 eV too high on average, and Al₂O₃'s and HfO₂'s on silicon 0.9 to 2.3 eV too high. Nine of the alloy channels weren't compared, SiGe among them. The channel's gap, which the barrier for electrons subtracts, is unchecked, as are the density, the permittivity and the bonds.", "properties": {}}, "known_limit": "Where our DFT code holds a lanthanide's 4f shell in the core, it uses pslibrary's PAW files with an added f projector. That projector was set by agreement with VASP, so a repeat in VASP isn't wholly independent.", "caveats": ["The learned potential treated Sm as Y. DFT has Sm with its 4f shell in the core, so the edges leave out any 4f levels.", "By our own rule, a cell is partly crystallised if its cations' strongest Bragg peak is over half a perfect crystal's. Glassy ones have 0.15 to 0.4 of it, and some lie between.", "The hybrid's gaps of these glasses can miss those of real films by about 2 eV either way. Silica's is 9.9 eV against a measured 8.9 (Afanas'ev and Stesmans, 2000)."], "quench_ps": 13.8, "partly_crystallised": false, "density_g_cm3": 4.854, "optical_permittivity_zz": 3.237, "gap_ev": {"r2scan": 4.614, "hse06": 5.63, "dielectric_dependent_pbe0": 6.944, "dielectric_dependent_pbe0_with_vibrations": 6.558}, "cations": {"Al": {"anions_around": 4.594, "median_bond_angstrom": 1.819}, "Sm": {"anions_around": 7.0, "median_bond_angstrom": 2.393}}, "largest_force_left_ev_angstrom": 0.026, "structure_from_learned_potential": {"lattice_angstrom": [[11.109, 0.0, 0.0], [0.0, 11.109, 0.0], [0.0, 0.0, 11.109]], "sites_fractional": [["O", 0.3074, 0.9955, 0.4424], ["O", 0.3461, 0.325, 0.7934], ["O", 0.9403, 0.8607, 0.9844], ["O", 0.0082, 0.0397, 0.1551], ["Al", 0.8861, 0.705, 0.9678], ["O", 0.66, 0.6813, 0.2561], ["O", 0.1643, 0.4347, 0.0305], ["Al", 0.012, 0.7689, 0.3679], ["Sm", 0.6049, 0.4268, 0.547], ["Al", 0.9917, 0.433, 0.0702], ["O", 0.4167, 0.4724, 0.5984], ["Al", 0.0338, 0.8502, 0.6195], ["Al", 0.5075, 0.7391, 0.3067], ["O", 0.7395, 0.7295, 0.0053], ["Al", 0.2075, 0.3319, 0.1406], ["O", 0.1682, 0.6933, 0.3604], ["Al", 0.5596, 0.0221, 0.9031], ["Sm", 0.9105, 0.1616, 0.2877], ["Al", 0.4068, 0.1262, 0.0727], ["Al", 0.621, 0.1064, 0.4508], ["O", 0.0804, 0.2434, 0.659], ["O", 0.7421, 0.1998, 0.1852], ["O", 0.7314, 0.4897, 0.363], ["O", 0.8683, 0.8417, 0.4015], ["Al", 0.2464, 0.8238, 0.4268], ["Al", 0.0476, 0.8971, 0.1018], ["O", 0.0572, 0.2667, 0.1495], ["O", 0.7089, 0.0382, 0.5972], ["O", 0.8449, 0.4185, 0.1513], ["O", 0.4958, 0.8798, 0.9167], ["O", 0.9485, 0.4767, 0.6575], ["Al", 0.8331, 0.5676, 0.7282], ["O", 0.0938, 0.877, 0.4674], ["Sm", 0.1427, 0.6256, 0.1767], ["Sm", 0.3279, 0.5548, 0.4453], ["O", 0.9129, 0.6765, 0.8151], ["Sm", 0.4193, 0.5268, 0.0705], ["Al", 0.3416, 0.7639, 0.6924], ["O", 0.9933, 0.6011, 0.0273], ["O", 0.5479, 0.8771, 0.2198], ["O", 0.5495, 0.7111, 0.4615], ["O", 0.2215, 0.5171, 0.7792], ["O", 0.1813, 0.8996, 0.0216], ["O", 0.2502, 0.4238, 0.2697], ["Al", 0.544, 0.8289, 0.5664], ["Sm", 0.3864, 0.2549, 0.3482], ["O", 0.3628, 0.8182, 0.3124], ["O", 0.5201, 0.6964, 0.0582], ["O", 0.1867, 0.2382, 0.3938], ["O", 0.4917, 0.4856, 0.8911], ["Sm", 0.1447, 0.3332, 0.8198], ["Sm", 0.9107, 0.2863, 0.5848], ["Al", 0.7481, 0.9258, 0.7064], ["Sm", 0.1239, 0.658, 0.8526], ["O", 0.9474, 0.3401, 0.3887], ["Sm", 0.5868, 0.6994, 0.8634], ["O", 0.6555, 0.8026, 0.6758], ["O", 0.534, 0.953, 0.4622], ["O", 0.7377, 0.5708, 0.6007], ["O", 0.7035, 0.2471, 0.5225], ["Al", 0.6544, 0.7855, 0.1273], ["Al", 0.8217, 0.9698, 0.9862], ["O", 0.7372, 0.9408, 0.1171], ["Al", 0.4061, 0.1837, 0.7783], ["O", 0.9481, 0.1005, 0.4764], ["O", 0.4324, 0.652, 0.7511], ["O", 0.7469, 0.0485, 0.3604], ["O", 0.9595, 0.3493, 0.931], ["O", 0.8123, 0.2163, 0.7449], ["O", 0.3552, 0.0163, 0.173], ["O", 0.8804, 0.8953, 0.6256], ["O", 0.7224, 0.5358, 0.8367], ["O", 0.5549, 0.118, 0.7712], ["Al", 0.6284, 0.4129, 0.8559], ["Al", 0.8419, 0.2504, 0.8938], ["Al", 0.0337, 0.567, 0.5527], ["Al", 0.4097, 0.0291, 0.5661], ["O", 0.5895, 0.4298, 0.1436], ["O", 0.0979, 0.972, 0.6898], ["Al", 0.8837, 0.468, 0.307], ["Sm", 0.1444, 0.099, 0.5405], ["O", 0.8861, 0.1185, 0.9726], ["Al", 0.3806, 0.4877, 0.7549], ["O", 0.0254, 0.7866, 0.2095], ["Al", 0.0309, 0.151, 0.0406], ["O", 0.6056, 0.3362, 0.7217], ["O", 0.5016, 0.4083, 0.3784], ["O", 0.4461, 0.5955, 0.2692], ["Al", 0.591, 0.5097, 0.2798], ["Sm", 0.2114, 0.9949, 0.8428], ["O", 0.5647, 0.0933, 0.0523], ["Al", 0.6539, 0.0614, 0.1938], ["O", 0.3492, 0.2617, 0.1313], ["O", 0.3129, 0.0987, 0.679], ["Sm", 0.3701, 0.8378, 0.0662], ["O", 0.3056, 0.7311, 0.5428], ["O", 0.2756, 0.6619, 0.0418], ["O", 0.0633, 0.6969, 0.6367], ["O", 0.7231, 0.969, 0.8589], ["Al", 0.6677, 0.1913, 0.6766], ["O", 0.2381, 0.8017, 0.801], ["O", 0.1374, 0.1602, 0.9294], ["O", 0.0321, 0.48, 0.2403], ["Al", 0.4329, 0.9695, 0.3099], ["Al", 0.8396, 0.9804, 0.4827], ["Al", 0.7131, 0.3373, 0.1131], ["O", 0.1446, 0.4758, 0.4884], ["O", 0.9432, 0.6135, 0.4185], ["O", 0.5312, 0.1114, 0.2996], ["Sm", 0.754, 0.6841, 0.4437], ["O", 0.7067, 0.3128, 0.9548], ["O", 0.4823, 0.1679, 0.5225], ["O", 0.4294, 0.8933, 0.6549], ["O", 0.3818, 0.0982, 0.9165], ["Al", 0.1139, 0.3814, 0.3637]]}, "structure_after_r2scan": {"lattice_angstrom": [[11.32, -0.12, -0.19], [-0.12, 11.144, -0.206], [-0.19, -0.206, 11.051]], "sites_fractional": [["O", 0.3071, 0.9953, 0.4397], ["O", 0.3535, 0.326, 0.8063], ["O", 0.929, 0.8623, 0.9945], ["O", 0.0172, 0.0435, 0.1578], ["Al", 0.8869, 0.702, 0.9759], ["O", 0.6456, 0.6797, 0.2565], ["O", 0.1721, 0.4366, 0.0424], ["Al", 0.0098, 0.7682, 0.3668], ["Sm", 0.6095, 0.4236, 0.5416], ["Al", 0.9891, 0.4358, 0.0809], ["O", 0.4125, 0.4524, 0.5926], ["Al", 0.0263, 0.8526, 0.6169], ["Al", 0.4939, 0.7338, 0.2958], ["O", 0.7444, 0.7177, 0.0197], ["Al", 0.2071, 0.3283, 0.1461], ["O", 0.16, 0.6952, 0.3717], ["Al", 0.5682, 0.021, 0.8995], ["Sm", 0.9079, 0.1679, 0.2875], ["Al", 0.4075, 0.1254, 0.0757], ["Al", 0.6186, 0.099, 0.4479], ["O", 0.0798, 0.238, 0.6717], ["O", 0.7333, 0.2041, 0.1897], ["O", 0.7298, 0.4949, 0.3586], ["O", 0.8695, 0.8422, 0.3911], ["Al", 0.2433, 0.8281, 0.4291], ["Al", 0.0444, 0.8975, 0.1051], ["O", 0.0545, 0.2754, 0.1586], ["O", 0.7051, 0.0367, 0.5932], ["O", 0.8445, 0.419, 0.1557], ["O", 0.5148, 0.8756, 0.9002], ["O", 0.963, 0.4837, 0.6677], ["Al", 0.8454, 0.5654, 0.7353], ["O", 0.0915, 0.8815, 0.4704], ["Sm", 0.1568, 0.6309, 0.1777], ["Sm", 0.3326, 0.5609, 0.4466], ["O", 0.9097, 0.6883, 0.8195], ["Sm", 0.4122, 0.515, 0.0476], ["Al", 0.3564, 0.7751, 0.6985], ["O", 0.9954, 0.5986, 0.0283], ["O", 0.5346, 0.8672, 0.2101], ["O", 0.5304, 0.6991, 0.454], ["O", 0.2389, 0.5252, 0.7894], ["O", 0.1635, 0.879, 0.0122], ["O", 0.2454, 0.418, 0.2826], ["Al", 0.5358, 0.8261, 0.5539], ["Sm", 0.3789, 0.254, 0.358], ["O", 0.3529, 0.8119, 0.3105], ["O", 0.5209, 0.6922, 0.0417], ["O", 0.1721, 0.2385, 0.397], ["O", 0.5109, 0.4922, 0.8722], ["Sm", 0.1488, 0.3447, 0.8319], ["Sm", 0.9106, 0.2873, 0.5919], ["Al", 0.7473, 0.9256, 0.6974], ["Sm", 0.1328, 0.6745, 0.858], ["O", 0.9454, 0.3508, 0.3931], ["Sm", 0.6042, 0.6919, 0.8525], ["O", 0.6604, 0.7998, 0.6475], ["O", 0.5285, 0.9459, 0.4508], ["O", 0.7475, 0.5669, 0.6086], ["O", 0.7037, 0.2417, 0.5186], ["Al", 0.6477, 0.7793, 0.126], ["Al", 0.8169, 0.9684, 0.9902], ["O", 0.726, 0.942, 0.1139], ["Al", 0.4093, 0.1833, 0.784], ["O", 0.941, 0.1011, 0.4768], ["O", 0.4404, 0.6518, 0.7327], ["O", 0.7388, 0.0426, 0.355], ["O", 0.96, 0.3447, 0.9412], ["O", 0.8085, 0.212, 0.749], ["O", 0.3519, 0.0111, 0.1643], ["O", 0.8752, 0.8946, 0.6159], ["O", 0.7457, 0.5212, 0.8432], ["O", 0.5562, 0.1203, 0.7765], ["Al", 0.6405, 0.4082, 0.8541], ["Al", 0.8405, 0.2472, 0.9], ["Al", 0.0367, 0.5723, 0.5557], ["Al", 0.411, 0.0291, 0.5664], ["O", 0.5894, 0.4299, 0.1342], ["O", 0.0879, 0.972, 0.6972], ["Al", 0.884, 0.4773, 0.3125], ["Sm", 0.1426, 0.0966, 0.5396], ["O", 0.8834, 0.1185, 0.9819], ["Al", 0.3876, 0.4862, 0.7482], ["O", 0.0299, 0.7891, 0.2114], ["Al", 0.0286, 0.1564, 0.0484], ["O", 0.6083, 0.3314, 0.7185], ["O", 0.5005, 0.4143, 0.3681], ["O", 0.4344, 0.59, 0.2488], ["Al", 0.5868, 0.5134, 0.2717], ["Sm", 0.2015, 0.0049, 0.8523], ["O", 0.561, 0.0914, 0.0522], ["Al", 0.6498, 0.0639, 0.1939], ["O", 0.3462, 0.2583, 0.138], ["O", 0.3159, 0.0991, 0.6768], ["Sm", 0.374, 0.8363, 0.0332], ["O", 0.3045, 0.7466, 0.5495], ["O", 0.2766, 0.6594, 0.0245], ["O", 0.0651, 0.7056, 0.6416], ["O", 0.7269, 0.966, 0.8534], ["Al", 0.6642, 0.1874, 0.6739], ["O", 0.2699, 0.8142, 0.8176], ["O", 0.1427, 0.1717, 0.9526], ["O", 0.0315, 0.4892, 0.2453], ["Al", 0.4286, 0.9623, 0.3012], ["Al", 0.8359, 0.9794, 0.4737], ["Al", 0.7112, 0.339, 0.1156], ["O", 0.1443, 0.4818, 0.4948], ["O", 0.9396, 0.6166, 0.4241], ["O", 0.5272, 0.1069, 0.2976], ["Sm", 0.7483, 0.6915, 0.4542], ["O", 0.7075, 0.3072, 0.9565], ["O", 0.4908, 0.1619, 0.5284], ["O", 0.4436, 0.901, 0.6548], ["O", 0.3808, 0.0976, 0.9172], ["Al", 0.1094, 0.3849, 0.367]]}, "run_times": ["r²SCAN and HSE06 on the channel's crystal in our DFT code (8 atoms): 40 s on 16 vCPUs (AMD EPYC).", "melt and quench of the insulator on the channel with PET-MAD, 10 runs (229 atoms): 768 to 1,662 s each on 16 vCPUs (AMD EPYC, Intel Xeon).", "r²SCAN relaxation of the stack in our DFT code, 10 runs (229 atoms): 138 to 386 s each on 16 vCPUs (AMD EPYC, Intel Xeon).", "melt, quench and vibrations of the glass with PET-MAD, on its energy's gradient, 6 runs (115 atoms): 4,129 to 4,262 s each on 4 vCPUs (AMD EPYC).", "r²SCAN relaxation of the glass in our DFT code, 6 runs (115 atoms): 127 to 180 s each on 16 vCPUs (AMD EPYC, Intel Xeon).", "levels of the glass in our DFT code, once with HSE06 and twice with dielectric-dependent PBE0, 6 runs (115 atoms): 174 to 303 s each on 16 vCPUs (AMD EPYC, Intel Xeon)."]}